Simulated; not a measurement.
{"formula": "Li2S", "space_group": "Fm-3m", "property": "the cohesive energy, and the share of it that comes from correlation", "method": {"name": "AFQMC on cohesion, starting from the crystal as relaxed in r²SCAN", "program": "Our DFT code; VASP 6.6.1", "as_run": ["Our DFT code calculated the energy by auxiliary-field quantum Monte Carlo (AFQMC) for the structure that r²SCAN relaxed, in a supercell of 12 atoms at one k-point, with a basis made from PBEsol's orbitals. VASP carried it to the infinite crystal by the random-phase approximation (RPA) on Hartree–Fock orbitals."], "by_quantity": ["cohesive energy: AFQMC"], "in_general": "Auxiliary-field quantum Monte Carlo (AFQMC), without a constraint, in a supercell of up to 168 electrons, carried to the infinite crystal by Hartree–Fock and the random-phase approximation (RPA). It leaves out vibrations and spin–orbit coupling. Our DFT code does the random walk, with harder atomic datasets than a ground state's, at their own cutoff. VASP gives Hartree–Fock and the RPA. Our own scripts choose the supercells, extrapolate in the basis and the k-mesh, and add the parts.", "caveats": ["The error is judged from tests against measurements, the walk's noise and the supercell's shape."]}, "notes": ["Our DFT code calculated the energy by auxiliary-field quantum Monte Carlo (AFQMC) for the structure that r²SCAN relaxed, in a supercell of 12 atoms at one k-point, with a basis made from PBEsol's orbitals. VASP carried it to the infinite crystal by the random-phase approximation (RPA) on Hartree–Fock orbitals.", "The error is judged from tests against measurements, the walk's noise and the supercell's shape. Much of it cancels between two forms of one formula, whose corrections have differed by about 0.02 eV per atom in our runs. The walk had 104 orbitals, and was carried to a complete basis by walking with more for each electron in a cell of 3 atoms."], "caution": "Some of these results are doubtful; see the notes after them.", "structure": {"cell": {"a": 5.69}, "sites": [["Li", "8c", 0.25, 0.25, 0.25], ["S", "4a", 0, 0, 0]], "relaxed_in": "r²SCAN", "starting_structure": "a measured one from the Crystallography Open Database"}, "values": {"cohesive_energy_by_AFQMC_in_eV_per_atom": 3.65, "correction_by_AFQMC_to_the_cohesive_energy_in_eV_per_atom": 0.1, "share_of_the_cohesive_energy_that_comes_from_correlation_in_%": 29}, "notes_on_the_results": {"notes": ["Cohesive energy by AFQMC: 3.65 ± 0.06 eV per atom, from free atoms that are calculated in the same way, without zero-point motion.", "r²SCAN itself gives 3.55 eV per atom, so the correction by AFQMC is 0.10 ± 0.06.", "That correction is under twice its error, so it doesn't quite settle whether the two methods disagree.", "On the same structure, Hartree–Fock gives 2.58 eV per atom, and with the RPA's correlation on its orbitals it gives 3.39. The walk adds 0.26 to that, since the RPA overstates the free atoms' correlation more than the crystal's. So correlation gives 29 ± 1% of the cohesive energy."], "on_the_method": {"uncertainty_of_the_calculation": {"cohesive energy": "0.06 eV per atom"}}}, "run_times": {"this_calculation": ["Our DFT code, PBEsol ground state (3 atoms, 80 k-points): 2 s on 4 vCPUs (Intel Xeon).", "Our DFT code, free-projection AFQMC energy with its PBEsol orbitals, 4 runs (1 k-point): from 4 s (3 atoms, 8 correlated electrons, 26 orbitals, statistical error of 0.6 meV per atom) to 71 s (12 atoms, 32 correlated electrons, 104 orbitals, statistical error of 0.5 meV per atom) on 16 vCPUs (AMD EPYC), summing to 1.9 min."]}}